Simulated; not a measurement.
{"material": "amorphous Y₀.₆Ti₀.₄O₁.₇ on 4H-SiC", "family": "amorphous insulators on GaN and silicon carbide", "design": {"channel": "4H-SiC", "host": "Y", "guest": "Ti", "share": 0.4, "nitrogen": 0}, "what": "one periodic stack of amorphous Y₀.₆Ti₀.₄O₁.₇ and 4H-SiC(0001), with two interfaces", "formula": "Ti13Y20C120H24O68Si120", "method": "Quenched from the melt with the learned potential PET-MAD, and partly relaxed in r²SCAN with the channel's inner planes held. The barriers use this stack's line-up, HSE06 edges for the channel, and dielectric-dependent PBE0 edges for the vibrating glass. The channel is two mirrored halves, whose backs are capped with hydrogen and face each other across a gap.", "check_against_measurements": {"summary": "Barriers for holes were compared with 18 photoemission values from three groups, mostly of simple oxides on GaN. A change of insulator within one group's values was 0.63 eV off, against 1.03 eV for predicting no change, but among the metal oxides alone it was hardly better than predicting no change. Barriers for electrons failed the same check (1.6 eV off, no better than no change), and oxynitrides, the interface's own dipole and the other properties are unchecked.", "properties": {"barrier for holes": {"bar": "missed, with an error in a change of 0.63 eV, where 0.5 was allowed and predicting no change gives 1.03", "least_change_taken_as_resolved": "0.65 eV"}}, "failed": {"barrier for electrons": "an error in a change of 1.63 eV, against a bar of 0.50 and 1.60 for predicting no change"}}, "known_limit": "Against 12 measured cases on GaN and SiC, ten of this method's conduction edges were within about 0.8 eV, as often high as low. MgO's was about 3 eV too low, and that of an oxide of Al and Ti 1.5 eV too high. So a change in the barrier for electrons between insulators was no better than predicting none.", "caveats": ["By our own rule, a cell is partly crystallised if its cations' strongest Bragg peak is over half a perfect crystal's. Glassy ones have 0.15 to 0.4 of it, and some lie between.", "The hybrid's gaps of these glasses can miss those of real films by about 2 eV either way. Silica's is 9.9 eV against a measured 8.9 (Afanas'ev and Stesmans, 2000), and MgO's barriers on GaN are 2.3 eV for holes and 0.1 for electrons, against a measured 1.2 and 2.8 (Supardan and colleagues, 2019)."], "quench_ps": 13.8, "partly_crystallised": false, "strongest_bragg_peak_of_the_cations": 0.453, "barriers_ev": {"electrons": -0.347, "holes": 2.68}, "r2scan_gap_at_one_k_point_ev": 1.438, "largest_force_left_ev_angstrom": 0.368, "structure_from_learned_potential": {"lattice_angstrom": [[9.228, 5.328, 0.0], [-9.228, 5.328, 0.0], [0.0, 0.0, 44.703]], "sites_fractional": [["Si", 0.0039, 0.5031, 0.6108], ["Si", 0.1687, 0.8373, 0.613], ["Si", 0.007, 0.0045, 0.6144], ["Si", 0.1754, 0.3411, 0.6137], ["Si", 0.338, 0.6763, 0.6129], ["Si", 0.3401, 0.1692, 0.6142], ["Si", 0.5037, 0.5063, 0.6134], ["Si", 0.6702, 0.8338, 0.6135], ["Si", 0.5073, 0.0066, 0.6133], ["Si", 0.6718, 0.3393, 0.6124], ["Si", 0.8386, 0.673, 0.6128], ["Si", 0.8411, 0.1707, 0.6128], ["C", 0.1693, 0.6715, 0.5987], ["C", 0.3383, 0.0032, 0.5994], ["C", 0.1742, 0.1721, 0.6001], ["C", 0.3381, 0.5071, 0.599], ["C", 0.506, 0.8401, 0.599], ["C", 0.5035, 0.3372, 0.5997], ["C", 0.6698, 0.6692, 0.5985], ["C", 0.8382, 0.0027, 0.5998], ["C", 0.6737, 0.1726, 0.5991], ["C", 0.8366, 0.504, 0.5984], ["C", 0.0045, 0.8387, 0.5988], ["C", 0.0062, 0.3358, 0.5986], ["Si", 0.1671, 0.6677, 0.5566], ["Si", 0.334, 0.0005, 0.557], ["Si", 0.1681, 0.1676, 0.5574], ["Si", 0.3341, 0.5011, 0.557], ["Si", 0.5011, 0.8345, 0.5569], ["Si", 0.5002, 0.3339, 0.5571], ["Si", 0.6669, 0.6671, 0.5568], ["Si", 0.8341, 0.0002, 0.5573], ["Si", 0.6678, 0.1674, 0.5568], ["Si", 0.8334, 0.5005, 0.5565], ["Si", 0.0006, 0.8345, 0.5569], ["Si", 0.001, 0.3332, 0.5566], ["C", 0.1667, 0.5, 0.5427], ["C", 0.3333, 0.8333, 0.5427], ["C", 0.1667, 1.0, 0.5427], ["C", 0.3333, 0.3333, 0.5427], ["C", 0.5, 0.6667, 0.5427], ["C", 0.5, 0.1667, 0.5427], ["C", 0.6667, 0.5, 0.5427], ["C", 0.8333, 0.8333, 0.5427], ["C", 0.6667, 1.0, 0.5427], ["C", 0.8333, 0.3333, 0.5427], ["C", 0.0, 0.6667, 0.5427], ["C", 0.0, 0.1667, 0.5427], ["Si", 0.1667, 0.5, 0.5004], ["Si", 0.3333, 0.8333, 0.5004], ["Si", 0.1667, 1.0, 0.5004], ["Si", 0.3333, 0.3333, 0.5004], ["Si", 0.5, 0.6667, 0.5004], ["Si", 0.5, 0.1667, 0.5004], ["Si", 0.6667, 0.5, 0.5004], ["Si", 0.8333, 0.8333, 0.5004], ["Si", 0.6667, 1.0, 0.5004], ["Si", 0.8333, 0.3333, 0.5004], ["Si", 0.0, 0.6667, 0.5004], ["Si", 0.0, 0.1667, 0.5004], ["C", 0.1667, 0.6667, 0.4863], ["C", 0.3333, 0.0, 0.4863], ["C", 0.1667, 0.1667, 0.4863], ["C", 0.3333, 0.5, 0.4863], ["C", 0.5, 0.8333, 0.4863], ["C", 0.5, 0.3333, 0.4863], ["C", 0.6667, 0.6667, 0.4863], ["C", 0.8333, 0.0, 0.4863], ["C", 0.6667, 0.1667, 0.4863], ["C", 0.8333, 0.5, 0.4863], ["C", 0.0, 0.8333, 0.4863], ["C", 0.0, 0.3333, 0.4863], ["Si", 0.1667, 0.6667, 0.444], ["Si", 0.3333, 0.0, 0.444], ["Si", 0.1667, 0.1667, 0.444], ["Si", 0.3333, 0.5, 0.444], ["Si", 0.5, 0.8333, 0.444], ["Si", 0.5, 0.3333, 0.444], ["Si", 0.6667, 0.6667, 0.444], ["Si", 0.8333, 0.0, 0.444], ["Si", 0.6667, 0.1667, 0.444], ["Si", 0.8333, 0.5, 0.444], ["Si", 0.0, 0.8333, 0.444], ["Si", 0.0, 0.3333, 0.444], ["C", 1.0, 0.5, 0.4301], ["C", 0.1667, 0.8333, 0.4301], ["C", 0.0, 0.0, 0.4301], ["C", 0.1667, 0.3333, 0.4301], ["C", 0.3333, 0.6667, 0.4301], ["C", 0.3333, 0.1667, 0.4301], ["C", 0.5, 0.5, 0.4301], ["C", 0.6667, 0.8333, 0.4301], ["C", 0.5, 1.0, 0.4301], ["C", 0.6667, 0.3333, 0.4301], ["C", 0.8333, 0.6667, 0.4301], ["C", 0.8333, 0.1667, 0.4301], ["Si", 1.0, 0.5, 0.3877], ["Si", 0.1667, 0.8333, 0.3877], ["Si", 0.0, 0.0, 0.3877], ["Si", 0.1667, 0.3333, 0.3877], ["Si", 0.3333, 0.6667, 0.3877], ["Si", 0.3333, 0.1667, 0.3877], ["Si", 0.5, 0.5, 0.3877], ["Si", 0.6667, 0.8333, 0.3877], ["Si", 0.5, 1.0, 0.3877], ["Si", 0.6667, 0.3333, 0.3877], ["Si", 0.8333, 0.6667, 0.3877], ["Si", 0.8333, 0.1667, 0.3877], ["C", 0.1667, 0.6667, 0.3736], ["C", 0.3333, 0.0, 0.3736], ["C", 0.1667, 0.1667, 0.3736], ["C", 0.3333, 0.5, 0.3736], ["C", 0.5, 0.8333, 0.3736], ["C", 0.5, 0.3333, 0.3736], ["C", 0.6667, 0.6667, 0.3736], ["C", 0.8333, 0.0, 0.3736], ["C", 0.6667, 0.1667, 0.3736], ["C", 0.8333, 0.5, 0.3736], ["C", 0.0, 0.8333, 0.3736], ["C", 0.0, 0.3333, 0.3736], ["H", 0.1667, 0.6667, 0.3497], ["H", 0.3333, 0.0, 0.3497], ["H", 0.1667, 0.1667, 0.3497], ["H", 0.3333, 0.5, 0.3497], ["H", 0.5, 0.8333, 0.3497], ["H", 0.5, 0.3333, 0.3497], ["H", 0.6667, 0.6667, 0.3497], ["H", 0.8333, 0.0, 0.3497], ["H", 0.6667, 0.1667, 0.3497], ["H", 0.8333, 0.5, 0.3497], ["H", 0.0, 0.8333, 0.3497], ["H", 0.0, 0.3333, 0.3497], ["Si", 0.9983, 0.5008, 0.9983], ["Si", 0.1626, 0.8354, 0.0003], ["Si", 0.997, 0.0034, 0.0011], ["Si", 0.1647, 0.333, 0.999], ["Si", 0.3336, 0.6678, 0.0016], ["Si", 0.3286, 0.1636, 0.002], ["Si", 0.4965, 0.4934, 0.0005], ["Si", 0.661, 0.8314, 0.9984], ["Si", 0.4968, 0.997, 0.9984], ["Si", 0.6616, 0.3294, 0.9972], ["Si", 0.8288, 0.664, 0.9992], ["Si", 0.8294, 0.1654, 0.9982], ["C", 0.164, 0.6681, 0.0133], ["C", 0.3307, 0.9977, 0.0141], ["C", 0.1643, 0.1674, 0.0149], ["C", 0.3317, 0.4985, 0.0141], ["C", 0.4992, 0.8341, 0.0147], ["C", 0.4976, 0.3294, 0.0143], ["C", 0.6629, 0.6647, 0.0131], ["C", 0.8285, 0.9987, 0.0132], ["C", 0.6636, 0.1652, 0.0127], ["C", 0.8297, 0.4975, 0.0126], ["C", 0.9956, 0.8331, 0.0136], ["C", 0.9971, 0.3328, 0.013], ["Si", 0.1659, 0.667, 0.0561], ["Si", 0.3332, 0.9993, 0.0564], ["Si", 0.1662, 0.1672, 0.0567], ["Si", 0.333, 0.4994, 0.0563], ["Si", 0.5005, 0.834, 0.0563], ["Si", 0.5001, 0.3327, 0.0564], ["Si", 0.666, 0.6665, 0.0558], ["Si", 0.8321, 0.9999, 0.0559], ["Si", 0.6664, 0.1667, 0.0554], ["Si", 0.8324, 0.4989, 0.0555], ["Si", 0.9992, 0.8331, 0.0562], ["Si", 0.9991, 0.3332, 0.0555], ["C", 0.1667, 0.5, 0.0703], ["C", 0.3333, 0.8333, 0.0703], ["C", 0.1667, 1.0, 0.0703], ["C", 0.3333, 0.3333, 0.0703], ["C", 0.5, 0.6667, 0.0703], ["C", 0.5, 0.1667, 0.0703], ["C", 0.6667, 0.5, 0.0703], ["C", 0.8333, 0.8333, 0.0703], ["C", 0.6667, 1.0, 0.0703], ["C", 0.8333, 0.3333, 0.0703], ["C", 0.0, 0.6667, 0.0703], ["C", 0.0, 0.1667, 0.0703], ["Si", 0.1667, 0.5, 0.1126], ["Si", 0.3333, 0.8333, 0.1126], ["Si", 0.1667, 1.0, 0.1126], ["Si", 0.3333, 0.3333, 0.1126], ["Si", 0.5, 0.6667, 0.1126], ["Si", 0.5, 0.1667, 0.1126], ["Si", 0.6667, 0.5, 0.1126], ["Si", 0.8333, 0.8333, 0.1126], ["Si", 0.6667, 1.0, 0.1126], ["Si", 0.8333, 0.3333, 0.1126], ["Si", 0.0, 0.6667, 0.1126], ["Si", 0.0, 0.1667, 0.1126], ["C", 0.1667, 0.6667, 0.1268], ["C", 0.3333, 0.0, 0.1268], ["C", 0.1667, 0.1667, 0.1268], ["C", 0.3333, 0.5, 0.1268], ["C", 0.5, 0.8333, 0.1268], ["C", 0.5, 0.3333, 0.1268], ["C", 0.6667, 0.6667, 0.1268], ["C", 0.8333, 0.0, 0.1268], ["C", 0.6667, 0.1667, 0.1268], ["C", 0.8333, 0.5, 0.1268], ["C", 0.0, 0.8333, 0.1268], ["C", 0.0, 0.3333, 0.1268], ["Si", 0.1667, 0.6667, 0.169], ["Si", 0.3333, 0.0, 0.169], ["Si", 0.1667, 0.1667, 0.169], ["Si", 0.3333, 0.5, 0.169], ["Si", 0.5, 0.8333, 0.169], ["Si", 0.5, 0.3333, 0.169], ["Si", 0.6667, 0.6667, 0.169], ["Si", 0.8333, 0.0, 0.169], ["Si", 0.6667, 0.1667, 0.169], ["Si", 0.8333, 0.5, 0.169], ["Si", 0.0, 0.8333, 0.169], ["Si", 0.0, 0.3333, 0.169], ["C", 1.0, 0.5, 0.1829], ["C", 0.1667, 0.8333, 0.1829], ["C", 0.0, 0.0, 0.1829], ["C", 0.1667, 0.3333, 0.1829], ["C", 0.3333, 0.6667, 0.1829], ["C", 0.3333, 0.1667, 0.1829], ["C", 0.5, 0.5, 0.1829], ["C", 0.6667, 0.8333, 0.1829], ["C", 0.5, 1.0, 0.1829], ["C", 0.6667, 0.3333, 0.1829], ["C", 0.8333, 0.6667, 0.1829], ["C", 0.8333, 0.1667, 0.1829], ["Si", 1.0, 0.5, 0.2253], ["Si", 0.1667, 0.8333, 0.2253], ["Si", 0.0, 0.0, 0.2253], ["Si", 0.1667, 0.3333, 0.2253], ["Si", 0.3333, 0.6667, 0.2253], ["Si", 0.3333, 0.1667, 0.2253], ["Si", 0.5, 0.5, 0.2253], ["Si", 0.6667, 0.8333, 0.2253], ["Si", 0.5, 1.0, 0.2253], ["Si", 0.6667, 0.3333, 0.2253], ["Si", 0.8333, 0.6667, 0.2253], ["Si", 0.8333, 0.1667, 0.2253], ["C", 0.1667, 0.6667, 0.2394], ["C", 0.3333, 0.0, 0.2394], ["C", 0.1667, 0.1667, 0.2394], ["C", 0.3333, 0.5, 0.2394], ["C", 0.5, 0.8333, 0.2394], ["C", 0.5, 0.3333, 0.2394], ["C", 0.6667, 0.6667, 0.2394], ["C", 0.8333, 0.0, 0.2394], ["C", 0.6667, 0.1667, 0.2394], ["C", 0.8333, 0.5, 0.2394], ["C", 0.0, 0.8333, 0.2394], ["C", 0.0, 0.3333, 0.2394], ["H", 0.1667, 0.6667, 0.2633], ["H", 0.3333, 0.0, 0.2633], ["H", 0.1667, 0.1667, 0.2633], ["H", 0.3333, 0.5, 0.2633], ["H", 0.5, 0.8333, 0.2633], ["H", 0.5, 0.3333, 0.2633], ["H", 0.6667, 0.6667, 0.2633], ["H", 0.8333, 0.0, 0.2633], ["H", 0.6667, 0.1667, 0.2633], ["H", 0.8333, 0.5, 0.2633], ["H", 0.0, 0.8333, 0.2633], ["H", 0.0, 0.3333, 0.2633], ["O", 0.6209, 0.5593, 0.8175], ["O", 0.4912, 0.4749, 0.9636], ["O", 0.774, 0.582, 0.8953], ["O", 0.5305, 0.5776, 0.7117], ["Y", 0.0488, 0.0036, 0.8738], ["O", 0.4253, 0.9153, 0.9036], ["O", 0.648, 0.8273, 0.9618], ["Y", 0.0624, 0.1785, 0.6841], ["O", 0.9861, 0.1095, 0.8356], ["O", 0.0054, 0.2571, 0.7747], ["Y", 0.0035, 0.6486, 0.8599], ["O", 0.5259, 0.0304, 0.65], ["O", 0.2288, 0.6774, 0.8549], ["O", 0.1857, 0.3526, 0.6505], ["Y", 0.1777, 0.4826, 0.7496], ["O", 0.0557, 0.2283, 0.8879], ["O", 0.9953, 0.3456, 0.7016], ["Ti", 0.4394, 0.4077, 0.7306], ["O", 0.1006, 0.04, 0.7768], ["O", 0.7712, 0.1697, 0.8301], ["O", 0.3734, 0.9436, 0.7646], ["Y", 0.3337, 0.1098, 0.7846], ["O", 0.8271, 0.6629, 0.9625], ["O", 0.8603, 0.0466, 0.7142], ["O", 0.2403, 0.1133, 0.9089], ["O", 0.469, 0.3361, 0.7686], ["O", 0.6711, 0.3393, 0.6501], ["O", 0.244, 0.5452, 0.9136], ["O", 0.0421, 0.6491, 0.9082], ["O", 0.8519, 0.4938, 0.6955], ["Ti", 0.074, 0.1661, 0.8], ["O", 0.1149, 0.0276, 0.7077], ["O", 0.2994, 0.6674, 0.7205], ["O", 0.1284, 0.7828, 0.7134], ["O", 0.1685, 0.846, 0.6496], ["Ti", 0.957, 0.6151, 0.7247], ["O", 0.3762, 0.009, 0.6993], ["O", 0.5634, 0.9318, 0.7252], ["O", 0.8387, 0.6747, 0.6485], ["Y", 0.3456, 0.5474, 0.6794], ["Y", 0.0069, 0.3378, 0.9346], ["Y", 0.8187, 0.2162, 0.736], ["Y", 0.6695, 0.9801, 0.6803], ["O", 0.8528, 0.7829, 0.8483], ["Y", 0.3665, 0.9255, 0.8586], ["O", 0.8164, 0.8263, 0.7832], ["O", 0.4531, 0.4577, 0.8985], ["O", 0.4469, 0.0912, 0.8219], ["Ti", 0.4382, 0.4493, 0.7994], ["O", 0.2572, 0.3574, 0.7175], ["O", 0.9633, 0.4858, 0.7512], ["O", 0.7158, 0.2338, 0.7742], ["Ti", 0.9003, 0.6753, 0.9251], ["O", 0.8274, 0.1624, 0.9611], ["O", 0.1499, 0.889, 0.8558], ["O", 0.6673, 0.8301, 0.6498], ["O", 0.1575, 0.8507, 0.962], ["Y", 0.6438, 0.9919, 0.9285], ["O", 0.4893, 0.9863, 0.9622], ["Y", 0.9063, 0.3933, 0.8018], ["O", 0.8501, 0.1783, 0.6506], ["O", 0.5022, 0.5107, 0.6502], ["Ti", 0.1449, 0.0075, 0.9422], ["O", 0.2695, 0.2691, 0.8103], ["O", 0.4603, 0.831, 0.8218], ["O", 0.3411, 0.6731, 0.9655], ["Ti", 0.376, 0.8669, 0.7284], ["Ti", 0.5147, 0.1845, 0.6765], ["O", 0.84, 0.6894, 0.7275], ["Y", 0.4746, 0.6278, 0.9349], ["O", 0.6924, 0.2004, 0.6951], ["Ti", 0.1841, 0.9311, 0.6857], ["Y", 0.2519, 0.7486, 0.9315], ["Y", 0.4698, 0.3027, 0.9329], ["Ti", 0.8742, 0.3537, 0.6735], ["O", 0.1631, 0.3307, 0.9627], ["O", 0.9851, 0.8701, 0.9148], ["O", 0.0221, 0.0167, 0.6505], ["Y", 0.2488, 0.4281, 0.8776], ["O", 0.3399, 0.6896, 0.6487], ["O", 0.3939, 0.5291, 0.77], ["O", 0.3602, 0.1634, 0.6515], ["O", 0.3814, 0.5318, 0.8359], ["O", 0.0069, 0.5088, 0.9617], ["Ti", 0.309, 0.6484, 0.8225], ["Y", 0.6873, 0.556, 0.6813], ["O", 0.5117, 0.3235, 0.7035], ["O", 0.6425, 0.3223, 0.9609], ["Y", 0.5931, 0.0389, 0.7995], ["O", 0.9945, 0.4858, 0.6472], ["O", 0.1641, 0.5543, 0.7956], ["Y", 0.6296, 0.6387, 0.8704], ["O", 0.6126, 0.7831, 0.8998], ["O", 0.9062, 0.5985, 0.8125], ["Ti", 0.893, 0.2194, 0.8628], ["O", 0.0118, 0.021, 0.9642], ["Y", 0.9288, 0.9166, 0.7411], ["O", 0.7902, 0.1805, 0.897], ["O", 0.3132, 0.1504, 0.965], ["O", 0.9854, 0.4119, 0.8527], ["Ti", 0.8106, 0.7045, 0.8108]]}, "structure_after_r2scan": {"lattice_angstrom": [[9.228, 5.328, 0.0], [-9.228, 5.328, 0.0], [0.0, 0.0, 44.703]], "sites_fractional": [["Si", 0.0018, 0.4995, 0.6119], ["Si", 0.1669, 0.8348, 0.6131], ["Si", 0.003, 0.0019, 0.614], ["Si", 0.1735, 0.3377, 0.6139], ["Si", 0.3363, 0.6726, 0.6135], ["Si", 0.3387, 0.1661, 0.6138], ["Si", 0.502, 0.5026, 0.613], ["Si", 0.668, 0.8299, 0.6131], ["Si", 0.5054, 0.0027, 0.6126], ["Si", 0.6701, 0.3359, 0.6123], ["Si", 0.8374, 0.6703, 0.6131], ["Si", 0.839, 0.1679, 0.6126], ["C", 0.1675, 0.6683, 0.5995], ["C", 0.3366, 0.0001, 0.5994], ["C", 0.1725, 0.1693, 0.6003], ["C", 0.3363, 0.5042, 0.5993], ["C", 0.5036, 0.8362, 0.5991], ["C", 0.5022, 0.3344, 0.5996], ["C", 0.6688, 0.6661, 0.5986], ["C", 0.8351, 0.9999, 0.5995], ["C", 0.6718, 0.1699, 0.5991], ["C", 0.8357, 0.5014, 0.5989], ["C", 0.0028, 0.8363, 0.599], ["C", 0.0049, 0.3336, 0.5989], ["Si", 0.1666, 0.667, 0.5569], ["Si", 0.3336, 0.9998, 0.5569], ["Si", 0.168, 0.1672, 0.5574], ["Si", 0.3337, 0.5007, 0.557], ["Si", 0.5005, 0.8337, 0.5569], ["Si", 0.5001, 0.3334, 0.5569], ["Si", 0.6668, 0.6665, 0.5567], ["Si", 0.8335, 0.9998, 0.557], ["Si", 0.6677, 0.1672, 0.5566], ["Si", 0.8334, 0.5001, 0.5567], ["Si", 0.0003, 0.8339, 0.5569], ["Si", 0.001, 0.333, 0.5567], ["C", 0.1667, 0.5, 0.5427], ["C", 0.3333, 0.8333, 0.5427], ["C", 0.1667, 1.0, 0.5427], ["C", 0.3333, 0.3333, 0.5427], ["C", 0.5, 0.6667, 0.5427], ["C", 0.5, 0.1667, 0.5427], ["C", 0.6667, 0.5, 0.5427], ["C", 0.8333, 0.8333, 0.5427], ["C", 0.6667, 1.0, 0.5427], ["C", 0.8333, 0.3333, 0.5427], ["C", 0.0, 0.6667, 0.5427], ["C", 0.0, 0.1667, 0.5427], ["Si", 0.1667, 0.5, 0.5004], ["Si", 0.3333, 0.8333, 0.5004], ["Si", 0.1667, 1.0, 0.5004], ["Si", 0.3333, 0.3333, 0.5004], ["Si", 0.5, 0.6667, 0.5004], ["Si", 0.5, 0.1667, 0.5004], ["Si", 0.6667, 0.5, 0.5004], ["Si", 0.8333, 0.8333, 0.5004], ["Si", 0.6667, 1.0, 0.5004], ["Si", 0.8333, 0.3333, 0.5004], ["Si", 0.0, 0.6667, 0.5004], ["Si", 0.0, 0.1667, 0.5004], ["C", 0.1667, 0.6667, 0.4863], ["C", 0.3333, 0.0, 0.4863], ["C", 0.1667, 0.1667, 0.4863], ["C", 0.3333, 0.5, 0.4863], ["C", 0.5, 0.8333, 0.4863], ["C", 0.5, 0.3333, 0.4863], ["C", 0.6667, 0.6667, 0.4863], ["C", 0.8333, 0.0, 0.4863], ["C", 0.6667, 0.1667, 0.4863], ["C", 0.8333, 0.5, 0.4863], ["C", 0.0, 0.8333, 0.4863], ["C", 0.0, 0.3333, 0.4863], ["Si", 0.1667, 0.6667, 0.444], ["Si", 0.3333, 0.0, 0.444], ["Si", 0.1667, 0.1667, 0.444], ["Si", 0.3333, 0.5, 0.444], ["Si", 0.5, 0.8333, 0.444], ["Si", 0.5, 0.3333, 0.444], ["Si", 0.6667, 0.6667, 0.444], ["Si", 0.8333, 0.0, 0.444], ["Si", 0.6667, 0.1667, 0.444], ["Si", 0.8333, 0.5, 0.444], ["Si", 0.0, 0.8333, 0.444], ["Si", 0.0, 0.3333, 0.444], ["C", 1.0, 0.5, 0.4301], ["C", 0.1667, 0.8333, 0.4301], ["C", 0.0, 0.0, 0.4301], ["C", 0.1667, 0.3333, 0.4301], ["C", 0.3333, 0.6667, 0.4301], ["C", 0.3333, 0.1667, 0.4301], ["C", 0.5, 0.5, 0.4301], ["C", 0.6667, 0.8333, 0.4301], ["C", 0.5, 1.0, 0.4301], ["C", 0.6667, 0.3333, 0.4301], ["C", 0.8333, 0.6667, 0.4301], ["C", 0.8333, 0.1667, 0.4301], ["Si", 1.0, 0.5, 0.3877], ["Si", 0.1667, 0.8333, 0.3877], ["Si", 0.0, 0.0, 0.3877], ["Si", 0.1667, 0.3333, 0.3877], ["Si", 0.3333, 0.6667, 0.3877], ["Si", 0.3333, 0.1667, 0.3877], ["Si", 0.5, 0.5, 0.3877], ["Si", 0.6667, 0.8333, 0.3877], ["Si", 0.5, 1.0, 0.3877], ["Si", 0.6667, 0.3333, 0.3877], ["Si", 0.8333, 0.6667, 0.3877], ["Si", 0.8333, 0.1667, 0.3877], ["C", 0.1667, 0.6667, 0.3736], ["C", 0.3333, 0.0, 0.3736], ["C", 0.1667, 0.1667, 0.3736], ["C", 0.3333, 0.5, 0.3736], ["C", 0.5, 0.8333, 0.3736], ["C", 0.5, 0.3333, 0.3736], ["C", 0.6667, 0.6667, 0.3736], ["C", 0.8333, 0.0, 0.3736], ["C", 0.6667, 0.1667, 0.3736], ["C", 0.8333, 0.5, 0.3736], ["C", 0.0, 0.8333, 0.3736], ["C", 0.0, 0.3333, 0.3736], ["H", 0.1667, 0.6667, 0.3497], ["H", 0.3333, 0.0, 0.3497], ["H", 0.1667, 0.1667, 0.3497], ["H", 0.3333, 0.5, 0.3497], ["H", 0.5, 0.8333, 0.3497], ["H", 0.5, 0.3333, 0.3497], ["H", 0.6667, 0.6667, 0.3497], ["H", 0.8333, 0.0, 0.3497], ["H", 0.6667, 0.1667, 0.3497], ["H", 0.8333, 0.5, 0.3497], ["H", 0.0, 0.8333, 0.3497], ["H", 0.0, 0.3333, 0.3497], ["Si", 0.9997, 0.5016, 0.9993], ["Si", 0.1631, 0.8359, 0.9996], ["Si", 0.9968, 0.0012, 0.0014], ["Si", 0.1619, 0.3314, 0.9988], ["Si", 0.3327, 0.6684, 0.0014], ["Si", 0.3281, 0.1629, 0.0012], ["Si", 0.4966, 0.4934, 0.001], ["Si", 0.6594, 0.8298, 0.9987], ["Si", 0.4969, 0.9994, 0.9996], ["Si", 0.6659, 0.3313, 0.999], ["Si", 0.8282, 0.6636, 0.9999], ["Si", 0.8275, 0.1627, 0.9989], ["C", 0.1648, 0.6692, 0.0136], ["C", 0.3297, 0.9983, 0.0141], ["C", 0.1642, 0.1669, 0.0144], ["C", 0.3306, 0.4982, 0.0136], ["C", 0.4983, 0.8341, 0.0146], ["C", 0.4974, 0.3285, 0.0142], ["C", 0.6625, 0.6642, 0.0134], ["C", 0.8283, 0.9968, 0.0132], ["C", 0.6643, 0.1655, 0.0137], ["C", 0.8318, 0.4992, 0.0134], ["C", 0.9958, 0.8323, 0.0135], ["C", 0.9957, 0.3318, 0.0132], ["Si", 0.1662, 0.6675, 0.0561], ["Si", 0.3327, 0.9993, 0.0563], ["Si", 0.1664, 0.1671, 0.0565], ["Si", 0.3327, 0.4994, 0.0561], ["Si", 0.5002, 0.8338, 0.0563], ["Si", 0.4996, 0.3321, 0.0564], ["Si", 0.6658, 0.6665, 0.056], ["Si", 0.832, 0.9993, 0.0559], ["Si", 0.6665, 0.1666, 0.0559], ["Si", 0.833, 0.4994, 0.0559], ["Si", 0.9993, 0.8329, 0.0562], ["Si", 0.9989, 0.3329, 0.0557], ["C", 0.1667, 0.5, 0.0703], ["C", 0.3333, 0.8333, 0.0703], ["C", 0.1667, 1.0, 0.0703], ["C", 0.3333, 0.3333, 0.0703], ["C", 0.5, 0.6667, 0.0703], ["C", 0.5, 0.1667, 0.0703], ["C", 0.6667, 0.5, 0.0703], ["C", 0.8333, 0.8333, 0.0703], ["C", 0.6667, 1.0, 0.0703], ["C", 0.8333, 0.3333, 0.0703], ["C", 0.0, 0.6667, 0.0703], ["C", 0.0, 0.1667, 0.0703], ["Si", 0.1667, 0.5, 0.1126], ["Si", 0.3333, 0.8333, 0.1126], ["Si", 0.1667, 1.0, 0.1126], ["Si", 0.3333, 0.3333, 0.1126], ["Si", 0.5, 0.6667, 0.1126], ["Si", 0.5, 0.1667, 0.1126], ["Si", 0.6667, 0.5, 0.1126], ["Si", 0.8333, 0.8333, 0.1126], ["Si", 0.6667, 1.0, 0.1126], ["Si", 0.8333, 0.3333, 0.1126], ["Si", 0.0, 0.6667, 0.1126], ["Si", 0.0, 0.1667, 0.1126], ["C", 0.1667, 0.6667, 0.1268], ["C", 0.3333, 0.0, 0.1268], ["C", 0.1667, 0.1667, 0.1268], ["C", 0.3333, 0.5, 0.1268], ["C", 0.5, 0.8333, 0.1268], ["C", 0.5, 0.3333, 0.1268], ["C", 0.6667, 0.6667, 0.1268], ["C", 0.8333, 0.0, 0.1268], ["C", 0.6667, 0.1667, 0.1268], ["C", 0.8333, 0.5, 0.1268], ["C", 0.0, 0.8333, 0.1268], ["C", 0.0, 0.3333, 0.1268], ["Si", 0.1667, 0.6667, 0.169], ["Si", 0.3333, 0.0, 0.169], ["Si", 0.1667, 0.1667, 0.169], ["Si", 0.3333, 0.5, 0.169], ["Si", 0.5, 0.8333, 0.169], ["Si", 0.5, 0.3333, 0.169], ["Si", 0.6667, 0.6667, 0.169], ["Si", 0.8333, 0.0, 0.169], ["Si", 0.6667, 0.1667, 0.169], ["Si", 0.8333, 0.5, 0.169], ["Si", 0.0, 0.8333, 0.169], ["Si", 0.0, 0.3333, 0.169], ["C", 1.0, 0.5, 0.1829], ["C", 0.1667, 0.8333, 0.1829], ["C", 0.0, 0.0, 0.1829], ["C", 0.1667, 0.3333, 0.1829], ["C", 0.3333, 0.6667, 0.1829], ["C", 0.3333, 0.1667, 0.1829], ["C", 0.5, 0.5, 0.1829], ["C", 0.6667, 0.8333, 0.1829], ["C", 0.5, 1.0, 0.1829], ["C", 0.6667, 0.3333, 0.1829], ["C", 0.8333, 0.6667, 0.1829], ["C", 0.8333, 0.1667, 0.1829], ["Si", 1.0, 0.5, 0.2253], ["Si", 0.1667, 0.8333, 0.2253], ["Si", 0.0, 0.0, 0.2253], ["Si", 0.1667, 0.3333, 0.2253], ["Si", 0.3333, 0.6667, 0.2253], ["Si", 0.3333, 0.1667, 0.2253], ["Si", 0.5, 0.5, 0.2253], ["Si", 0.6667, 0.8333, 0.2253], ["Si", 0.5, 1.0, 0.2253], ["Si", 0.6667, 0.3333, 0.2253], ["Si", 0.8333, 0.6667, 0.2253], ["Si", 0.8333, 0.1667, 0.2253], ["C", 0.1667, 0.6667, 0.2394], ["C", 0.3333, 0.0, 0.2394], ["C", 0.1667, 0.1667, 0.2394], ["C", 0.3333, 0.5, 0.2394], ["C", 0.5, 0.8333, 0.2394], ["C", 0.5, 0.3333, 0.2394], ["C", 0.6667, 0.6667, 0.2394], ["C", 0.8333, 0.0, 0.2394], ["C", 0.6667, 0.1667, 0.2394], ["C", 0.8333, 0.5, 0.2394], ["C", 0.0, 0.8333, 0.2394], ["C", 0.0, 0.3333, 0.2394], ["H", 0.1667, 0.6667, 0.2633], ["H", 0.3333, 0.0, 0.2633], ["H", 0.1667, 0.1667, 0.2633], ["H", 0.3333, 0.5, 0.2633], ["H", 0.5, 0.8333, 0.2633], ["H", 0.5, 0.3333, 0.2633], ["H", 0.6667, 0.6667, 0.2633], ["H", 0.8333, 0.0, 0.2633], ["H", 0.6667, 0.1667, 0.2633], ["H", 0.8333, 0.5, 0.2633], ["H", 0.0, 0.8333, 0.2633], ["H", 0.0, 0.3333, 0.2633], ["O", 0.6068, 0.5632, 0.8177], ["O", 0.4937, 0.4744, 0.9641], ["O", 0.7584, 0.5888, 0.8946], ["O", 0.5341, 0.5633, 0.7124], ["Y", 0.0169, 0.9825, 0.8719], ["O", 0.3895, 0.8868, 0.905], ["O", 0.6409, 0.8216, 0.9621], ["Y", 0.0649, 0.1681, 0.684], ["O", 0.0048, 0.096, 0.8318], ["O", 0.0098, 0.2197, 0.7683], ["Y", 0.9628, 0.632, 0.8604], ["O", 0.5243, 0.0236, 0.6498], ["O", 0.1826, 0.6447, 0.8545], ["O", 0.1834, 0.3465, 0.651], ["Y", 0.1657, 0.4565, 0.7499], ["O", 0.9956, 0.2193, 0.8874], ["O", 0.9902, 0.3322, 0.7033], ["Ti", 0.4407, 0.3899, 0.7294], ["O", 0.1137, 0.0122, 0.7762], ["O", 0.7268, 0.0812, 0.8423], ["O", 0.3797, 0.9184, 0.7654], ["Y", 0.3496, 0.0945, 0.784], ["O", 0.8224, 0.6604, 0.9631], ["O", 0.8612, 0.0322, 0.7127], ["O", 0.206, 0.1326, 0.9061], ["O", 0.4754, 0.335, 0.7685], ["O", 0.6677, 0.3317, 0.6504], ["O", 0.2296, 0.5132, 0.9127], ["O", 0.0048, 0.6122, 0.9085], ["O", 0.8447, 0.4831, 0.6968], ["Ti", 0.0846, 0.146, 0.7969], ["O", 0.1159, 0.0108, 0.707], ["O", 0.3061, 0.6513, 0.7222], ["O", 0.1282, 0.7594, 0.7143], ["O", 0.1672, 0.8426, 0.65], ["Ti", 0.9519, 0.6015, 0.7261], ["O", 0.3787, 0.9912, 0.7003], ["O", 0.5752, 0.9255, 0.7255], ["O", 0.8372, 0.6694, 0.649], ["Y", 0.3458, 0.5374, 0.6793], ["Y", 0.9874, 0.3317, 0.9356], ["Y", 0.8077, 0.1846, 0.7374], ["Y", 0.6744, 0.9738, 0.6793], ["O", 0.8303, 0.7766, 0.8482], ["Y", 0.3375, 0.8889, 0.859], ["O", 0.8058, 0.8464, 0.7839], ["O", 0.4607, 0.4495, 0.9016], ["O", 0.4397, 0.0549, 0.8223], ["Ti", 0.4288, 0.4311, 0.8], ["O", 0.2574, 0.3439, 0.7174], ["O", 0.9542, 0.4681, 0.7521], ["O", 0.7179, 0.1963, 0.7796], ["Ti", 0.8839, 0.669, 0.9251], ["O", 0.8209, 0.1541, 0.9621], ["O", 0.1271, 0.8714, 0.8581], ["O", 0.6618, 0.8202, 0.6494], ["O", 0.1579, 0.8511, 0.9615], ["Y", 0.6211, 0.9818, 0.93], ["O", 0.4923, 0.9992, 0.9635], ["Y", 0.8889, 0.4029, 0.8004], ["O", 0.8451, 0.1734, 0.6505], ["O", 0.4992, 0.5019, 0.6499], ["Ti", 0.1426, 0.0109, 0.9406], ["O", 0.2792, 0.2443, 0.8096], ["O", 0.4291, 0.7795, 0.8243], ["O", 0.3364, 0.6742, 0.9649], ["Ti", 0.3854, 0.8505, 0.7289], ["Ti", 0.512, 0.168, 0.6749], ["O", 0.8446, 0.6819, 0.7329], ["Y", 0.4647, 0.6195, 0.9354], ["O", 0.6908, 0.19, 0.6958], ["Ti", 0.1858, 0.9096, 0.6875], ["Y", 0.2148, 0.71, 0.9311], ["Y", 0.4936, 0.3089, 0.9352], ["Ti", 0.872, 0.3435, 0.6748], ["O", 0.1514, 0.3253, 0.9626], ["O", 0.9867, 0.8625, 0.9148], ["O", 0.0083, 0.0123, 0.65], ["Y", 0.2377, 0.3569, 0.8852], ["O", 0.339, 0.6822, 0.6496], ["O", 0.3696, 0.5139, 0.7753], ["O", 0.3626, 0.1597, 0.6513], ["O", 0.3489, 0.4867, 0.8426], ["O", 0.0131, 0.5126, 0.9627], ["Ti", 0.2733, 0.5986, 0.8269], ["Y", 0.6807, 0.5374, 0.6794], ["O", 0.5071, 0.3048, 0.7034], ["O", 0.6614, 0.3324, 0.9626], ["Y", 0.5892, 0.9918, 0.8041], ["O", 0.9904, 0.4788, 0.6484], ["O", 0.1307, 0.5004, 0.7987], ["Y", 0.6008, 0.6305, 0.8696], ["O", 0.5934, 0.7751, 0.9001], ["O", 0.8934, 0.6118, 0.8089], ["Ti", 0.8335, 0.2176, 0.869], ["O", 0.0117, 0.0135, 0.9641], ["Y", 0.9335, 0.9121, 0.7417], ["O", 0.7376, 0.1935, 0.9032], ["O", 0.3148, 0.1511, 0.9634], ["O", 0.8844, 0.393, 0.8499], ["Ti", 0.7943, 0.7122, 0.8097]]}, "definitions": "The barrier for holes is the channel's valence edge less the insulator's, and that for electrons is the insulator's conduction edge less the channel's. By our own rule, the glass's valence edge passes over one filled level for every 20 anions, which in oxides usually puts it 0.2 to 0.7 eV under the highest, and with nitrogen can put it further. Its conduction edge passes over up to as many empty levels that are spread over fewer than ten atoms.", "run_times": ["r²SCAN and HSE06 on the channel's crystal (8 atoms): 8 s on 16 vCPUs (Intel Xeon).", "melt, quench and vibrations of the glass with PET-MAD, 6 runs (100 atoms): 2,021 to 2,573 s each on 4 vCPUs (AMD EPYC).", "r²SCAN relaxation of the glass in the DFT code, 6 runs (100 atoms): 117 to 569 s each on 16 vCPUs (AMD EPYC, Intel Xeon).", "levels of the glass in the DFT code, once with HSE06 and twice with dielectric-dependent PBE0, 6 runs (100 atoms): 233 to 410 s each on 16 vCPUs (AMD EPYC, Intel Xeon).", "melt and quench of the insulator on the channel with PET-MAD, 10 runs (269 atoms): 490 to 1,411 s each on 16 vCPUs (AMD EPYC, Intel Xeon).", "r²SCAN relaxation of the stack in the DFT code, 10 runs (365 atoms): 255 to 1,136 s each on 16 vCPUs (Intel Xeon)."]}